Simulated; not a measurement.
{"formula": "K3Na4Si3(BF4)F18", "space_group": "Imm2", "property": "lattice thermal conductivity", "of": {"temperature_K": 300}, "method": {"name": "harmonic phonons by finite displacements in r²SCAN", "program": "Our DFT code for the forces and phonopy 4.13 for the interpolation, with our own scripts for the force constants and sums", "known_error": "In our tests of r²SCAN, 11 of 136 crystals with a measured structure had an imaginary mode, and in 7 crystals whose lowest mode was at 20i to 73i cm⁻¹, VASP's lay within 9 cm⁻¹ of it."}, "notes": ["The remaining notes are on the crystal's structure and ground state.", "The gap of a halide in r²SCAN is typically 25 to 35% too narrow, by our tests."], "caution": "Some of these results are doubtful; see the notes after them.", "values": {"conductivity_W_per_m_K": null}, "structure": {"cell": {"a": 5.515, "b": 17.056, "c": 9.086}, "sites": [["K", "2a", 0, 0, 0], ["K", "4d", 0, 0.3739, 0.161], ["Na", "4d", 0, 0.1423, 0.3403], ["Na", "4d", 0, 0.33, 0.5934], ["Si", "2b", 0, 0.5, 0.7377], ["Si", "4d", 0, 0.2133, 0.9262], ["B", "2a", 0, 0, 0.6304], ["F", "2b", 0, 0.5, 0.5505], ["F", "2b", 0, 0.5, 0.9209], ["F", "4c", 0.2077, 0, 0.7201], ["F", "4d", 0, 0.0678, 0.5442], ["F", "4d", 0, 0.2026, 0.1137], ["F", "4d", 0, 0.2252, 0.743], ["F", "8e", 0.2164, 0.4289, 0.7318], ["F", "8e", 0.2181, 0.2827, 0.9456], ["F", "8e", 0.2181, 0.1436, 0.9137]], "relaxed_in": "r²SCAN", "starting_structure": "a measured one from the Crystallography Open Database"}, "ground_state": {"method": "r²SCAN", "program": "our DFT code", "energy_above_hull_meV_per_atom": 0, "magnetic_order": "none"}, "notes_on_the_results": {"notes": ["No conductivity was calculated, since the Boltzmann equation needs every phonon to be real.", "There are imaginary modes at 3 of the 5 wavevectors that were calculated. The lowest calculated mode is 27i cm⁻¹ at Γ. It has 89% of its kinetic energy on F. F moves furthest. So the crystal would distort at 0 K, unless zero-point motion prevents it. Heat can make such a structure stable, which harmonic phonons can't show."]}, "run_times": {"this_property": ["Our DFT code, r²SCAN single point, 253 runs: from 15 s (33 atoms, 4×4×4 k-mesh) to 49 s (66 atoms, 32 k-points) on 16 vCPUs (AMD EPYC), summing to 2.2 h.", "Our DFT code, r²SCAN DFPT permittivity and Born charges with their ground state (33 atoms, 24 k-points, further k-points of its own for the field's response): 21 s on 16 vCPUs (AMD EPYC).", "phonopy, phonon spectrum and thermal properties from given force constants (33 atoms): 16 s on 4 vCPUs (AMD EPYC).", "phonopy, phonon density of states from given force constants (33 atoms): 7 s on 4 vCPUs (AMD EPYC).", "Together these used 35 vCPU-hours."]}}